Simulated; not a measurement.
{"material": "amorphous TiO₂ on InAlAs₂", "family": "amorphous insulators on silicon, germanium and other cubic channels", "design": {"channel": "InAlAs2", "host": "Ti", "guest": null, "share": 0.1, "nitrogen": 0}, "what": "one periodic stack of amorphous TiO₂ and InAlAs₂(001), with two interfaces", "formula": "Al24In24Ti48As40O108", "method": "A stack is periodic, with two abrupt interfaces on InAlAs₂(001), and has no native oxide, interlayer, hydrogen or fixed charge. Both of the channel's faces end in Al and In. The insulator has just enough extra anions to take the electrons of the faces' cut bonds. The channel is an unstrained, ordered cell of eight atoms, and not a random alloy. The insulator was melted and quenched between the faces by the learned potential PET-MAD, with every mass set to 25 u, under restraints that keep the channel whole, its back bonds free of anions, the anions apart and the film unpolarised. Then r²SCAN relaxed it for up to about eight steps at one k-point, with the channel's inner planes held, and lined up the two sides by the potentials at their atoms. The insulator's edges are medians over 6 cells of the glass alone, which PET-MAD quenched and r²SCAN relaxed. They are from PBE0 with 1/ε∞ of exact exchange, in one snapshot of PET-MAD's zero-point and 300 K vibrations. The channel's edges are HSE06's at r²SCAN's lattice, with the valence edge raised as spin–orbit coupling raises r²SCAN's. The code is our DFT code, but for the channel's lattice and spin–orbit shift and the glass's ε∞, which are VASP's.", "check_against_measurements": {"summary": "This method failed its check, against internal photoemission from one group on 12 channels and photoemission from seven groups on silicon. Between channels, a change in the insulator's conduction edge over the channel's valence edge was 0.68 eV off (root mean square), where 0.5 was allowed and predicting no change gives 0.70. A change of insulator was 0.69 eV off for electrons, against 0.64, and 0.87 for holes, against 0.92. Without silica, both were about twice as far off as predicting no change. Against internal photoemission, the conduction edges of insulators other than silica lay 0.5 eV too low on silicon, on average, and 0.5 eV too high on germanium. Barriers for holes were 0.7 eV too high on average, and Al₂O₃'s and HfO₂'s on silicon 0.9 to 2.3 eV too high. Nine of the alloy channels weren't compared, SiGe among them. The channel's gap, which the barrier for electrons subtracts, is unchecked, as are the density, the permittivity and the bonds.", "properties": {}}, "caveats": ["The potential feels no long-range field, and it sets where the ions near the interface end up, and so the interface's dipole. Melting eight pairs again in r²SCAN moved their mean barriers by up to 0.7 eV, and the standard errors leave that out.", "A stack has a gap if r²SCAN gives it over 0.3 eV at its one k-point. The others are averaged in, and the mean is unsound if they are the majority.", "By our own rule, a cell is partly crystallised if its cations' strongest Bragg peak is over half a perfect crystal's. Glassy ones have 0.15 to 0.4 of it, and some lie between.", "The hybrid's gaps of these glasses can miss those of real films by about 2 eV either way. Silica's is 9.9 eV against a measured 8.9 (Afanas'ev and Stesmans, 2000)."], "this_stack": {"electron_barrier_ev": 0.365, "hole_barrier_ev": 2.934, "r2scan_gap_at_one_k_point_ev": 0.79}, "mean_of_all_stacks": {"electron_barrier_ev": 0.323, "hole_barrier_ev": 2.976, "percent_with_a_gap": 100.0}, "partly_crystallised": false, "strongest_bragg_peak_of_the_cations": 0.184, "mean_atom_of_the_channel_faces": {"bonds_to_insulator_anions": 2.188, "bonds_to_insulator_cations": 0.375, "bonds_along_the_face": 0.0, "share_with_under_four_bonds": 0.0}, "largest_force_left_ev_angstrom": 0.163, "quench_ps": 14.1, "structure_from_learned_potential": {"lattice_angstrom": [[11.771, 0.0, 0.0], [0.0, 11.771, 0.0], [0.0, 0.0, 32.048]], "sites_fractional": [["Al", 0.0191, 0.9658, 0.4794], ["In", 0.2682, 0.2607, 0.4435], ["Al", 0.9238, 0.4715, 0.4842], ["In", 0.2397, 0.7521, 0.4456], ["Al", 0.4576, 0.948, 0.4644], ["In", 0.7654, 0.2441, 0.4506], ["Al", 0.4423, 0.4934, 0.4757], ["In", 0.7844, 0.7714, 0.4558], ["As", 0.1025, 0.3752, 0.4122], ["As", 0.3996, 0.107, 0.4141], ["As", 0.0938, 0.882, 0.4115], ["As", 0.3832, 0.6121, 0.4134], ["As", 0.6083, 0.3757, 0.4178], ["As", 0.893, 0.1041, 0.4106], ["As", 0.6092, 0.8675, 0.4179], ["As", 0.895, 0.6095, 0.4186], ["Al", 0.9956, 0.243, 0.3674], ["In", 0.2466, 0.9989, 0.3679], ["Al", 0.9946, 0.7429, 0.368], ["In", 0.2423, 0.4913, 0.3666], ["Al", 0.5085, 0.2499, 0.369], ["In", 0.7439, 0.9993, 0.3677], ["Al", 0.4994, 0.7433, 0.3686], ["In", 0.7452, 0.4941, 0.3702], ["As", 0.1142, 0.125, 0.3214], ["As", 0.3858, 0.375, 0.3214], ["As", 0.1142, 0.625, 0.3214], ["As", 0.3858, 0.875, 0.3214], ["As", 0.6142, 0.125, 0.3214], ["As", 0.8858, 0.375, 0.3214], ["As", 0.6142, 0.625, 0.3214], ["As", 0.8858, 0.875, 0.3214], ["Al", 0.0, 0.0, 0.2755], ["In", 0.25, 0.25, 0.2755], ["Al", 0.0, 0.5, 0.2755], ["In", 0.25, 0.75, 0.2755], ["Al", 0.5, 0.0, 0.2755], ["In", 0.75, 0.25, 0.2755], ["Al", 0.5, 0.5, 0.2755], ["In", 0.75, 0.75, 0.2755], ["As", 0.1142, 0.375, 0.2296], ["As", 0.3858, 0.125, 0.2296], ["As", 0.1142, 0.875, 0.2296], ["As", 0.3858, 0.625, 0.2296], ["As", 0.6142, 0.375, 0.2296], ["As", 0.8858, 0.125, 0.2296], ["As", 0.6142, 0.875, 0.2296], ["As", 0.8858, 0.625, 0.2296], ["Al", 0.0, 0.25, 0.1836], ["In", 0.25, 0.0, 0.1836], ["Al", 0.0, 0.75, 0.1836], ["In", 0.25, 0.5, 0.1836], ["Al", 0.5, 0.25, 0.1836], ["In", 0.75, 0.0, 0.1836], ["Al", 0.5, 0.75, 0.1836], ["In", 0.75, 0.5, 0.1836], ["As", 0.1142, 0.125, 0.1377], ["As", 0.3858, 0.375, 0.1377], ["As", 0.1142, 0.625, 0.1377], ["As", 0.3858, 0.875, 0.1377], ["As", 0.6142, 0.125, 0.1377], ["As", 0.8858, 0.375, 0.1377], ["As", 0.6142, 0.625, 0.1377], ["As", 0.8858, 0.875, 0.1377], ["Al", 0.9954, 0.0064, 0.0936], ["In", 0.2497, 0.2502, 0.0909], ["Al", 0.0033, 0.4982, 0.0915], ["In", 0.2494, 0.7503, 0.0906], ["Al", 0.4935, 0.0021, 0.0929], ["In", 0.7495, 0.2548, 0.0919], ["Al", 0.4983, 0.5017, 0.0928], ["In", 0.7428, 0.758, 0.0936], ["As", 0.1222, 0.3766, 0.0407], ["As", 0.3852, 0.1232, 0.0452], ["As", 0.12, 0.8935, 0.0514], ["As", 0.3862, 0.6197, 0.0442], ["As", 0.6092, 0.3771, 0.0474], ["As", 0.8897, 0.1338, 0.0454], ["As", 0.6032, 0.8782, 0.0469], ["As", 0.8832, 0.6302, 0.0532], ["Al", 0.0367, 0.2228, 0.9979], ["In", 0.2442, 0.0109, 0.9977], ["Al", 0.9825, 0.7798, 0.015], ["In", 0.2879, 0.4695, 0.9941], ["Al", 0.501, 0.2487, 0.0004], ["In", 0.7175, 0.0355, 0.0094], ["Al", 0.52, 0.7284, 0.001], ["In", 0.7387, 0.5191, 0.0088], ["Ti", 0.6988, 0.988, 0.8316], ["O", 0.4879, 0.3469, 0.6914], ["O", 0.5784, 0.1071, 0.5808], ["Ti", 0.6836, 0.5865, 0.5289], ["O", 0.2826, 0.0891, 0.5435], ["O", 0.7772, 0.4382, 0.6761], ["O", 0.3609, 0.7729, 0.6485], ["Ti", 0.3191, 0.3467, 0.5323], ["O", 0.2574, 0.1683, 0.6241], ["O", 0.8444, 0.4526, 0.9646], ["O", 0.7367, 0.0044, 0.7674], ["Ti", 0.2252, 0.7291, 0.6267], ["O", 0.9158, 0.2526, 0.7915], ["O", 0.9999, 0.9226, 0.7242], ["O", 0.1842, 0.362, 0.6596], ["Ti", 0.1499, 0.193, 0.666], ["O", 0.3624, 0.2153, 0.8596], ["O", 0.1203, 0.1188, 0.9729], ["Ti", 0.6321, 0.0987, 0.6384], ["O", 0.326, 0.8837, 0.4767], ["Ti", 0.3267, 0.0673, 0.8783], ["Ti", 0.4072, 0.2762, 0.9115], ["O", 0.9894, 0.2155, 0.8695], ["Ti", 0.9227, 0.8012, 0.6315], ["Ti", 0.3759, 0.1302, 0.5937], ["O", 0.4009, 0.3332, 0.9727], ["O", 0.9667, 0.7604, 0.9084], ["O", 0.4049, 0.641, 0.8857], ["O", 0.2, 0.7448, 0.8943], ["O", 0.3455, 0.1924, 0.7366], ["O", 0.8015, 0.5067, 0.5111], ["O", 0.6316, 0.6423, 0.9838], ["O", 0.9413, 0.9822, 0.6415], ["Ti", 0.1515, 0.4262, 0.7164], ["O", 0.5717, 0.8526, 0.7052], ["O", 0.2094, 0.5902, 0.6509], ["O", 0.5966, 0.9347, 0.6248], ["O", 0.7705, 0.1327, 0.8248], ["Ti", 0.88, 0.9865, 0.6941], ["O", 0.4433, 0.7382, 0.8046], ["O", 0.5571, 0.2699, 0.9089], ["Ti", 0.5971, 0.3888, 0.7884], ["Ti", 0.5475, 0.637, 0.6148], ["O", 0.6618, 0.5456, 0.9054], ["O", 0.7182, 0.0099, 0.6791], ["O", 0.0406, 0.5244, 0.9185], ["O", 0.1975, 0.2206, 0.8025], ["Ti", 0.4637, 0.1948, 0.7002], ["Ti", 0.1507, 0.4704, 0.6202], ["O", 0.4662, 0.1179, 0.6497], ["O", 0.3271, 0.4097, 0.8964], ["O", 0.961, 0.0081, 0.9175], ["Ti", 0.3527, 0.8054, 0.9173], ["O", 0.6384, 0.6975, 0.6524], ["Ti", 0.6332, 0.6936, 0.9237], ["O", 0.3217, 0.516, 0.5119], ["O", 0.4177, 0.917, 0.7493], ["O", 0.3935, 0.9643, 0.5887], ["Ti", 0.5887, 0.9654, 0.7465], ["O", 0.2906, 0.8825, 0.9573], ["O", 0.2193, 0.4262, 0.5716], ["Ti", 0.3479, 0.1979, 0.7953], ["Ti", 0.5097, 0.6547, 0.8417], ["O", 0.1765, 0.0692, 0.8876], ["O", 0.7854, 0.829, 0.6055], ["O", 0.5166, 0.757, 0.5763], ["Ti", 0.6834, 0.8449, 0.661], ["O", 0.2443, 0.8211, 0.7173], ["Ti", 0.3055, 0.9465, 0.5357], ["Ti", 0.9383, 0.4095, 0.9268], ["Ti", 0.1742, 0.5505, 0.5299], ["O", 0.4741, 0.3073, 0.7953], ["O", 0.4051, 0.2707, 0.5681], ["O", 0.9155, 0.322, 0.4809], ["O", 0.9704, 0.8019, 0.5715], ["O", 0.1951, 0.2774, 0.5077], ["O", 0.0325, 0.112, 0.4864], ["O", 0.5971, 0.7481, 0.8702], ["O", 0.813, 0.626, 0.844], ["O", 0.0521, 0.4773, 0.5115], ["O", 0.3739, 0.1256, 0.929], ["Ti", 0.1315, 0.906, 0.696], ["O", 0.8723, 0.0168, 0.5586], ["Ti", 0.1095, 0.7853, 0.5448], ["O", 0.4027, 0.3467, 0.481], ["O", 0.2404, 0.5815, 0.9449], ["O", 0.9875, 0.214, 0.5618], ["O", 0.7158, 0.3587, 0.8279], ["O", 0.5902, 0.5258, 0.8233], ["O", 0.6479, 0.2252, 0.6723], ["Ti", 0.8473, 0.2559, 0.8519], ["O", 0.1103, 0.264, 0.7217], ["O", 0.1754, 0.0495, 0.6875], ["O", 0.2075, 0.5827, 0.8388], ["Ti", 0.7316, 0.5011, 0.8581], ["O", 0.5617, 0.5548, 0.4979], ["O", 0.0142, 0.7538, 0.8257], ["O", 0.7162, 0.1743, 0.5075], ["O", 0.8905, 0.8711, 0.9886], ["O", 0.758, 0.7726, 0.9263], ["O", 0.015, 0.1873, 0.6431], ["O", 0.5506, 0.1082, 0.7361], ["O", 0.8071, 0.8894, 0.8532], ["O", 0.8805, 0.1282, 0.7218], ["O", 0.9093, 0.6539, 0.6426], ["Ti", 0.3949, 0.8916, 0.804], ["O", 0.7415, 0.0071, 0.9456], ["O", 0.6423, 0.5533, 0.5827], ["Ti", 0.3987, 0.7964, 0.7053], ["Ti", 0.0344, 0.2458, 0.5099], ["Ti", 0.8235, 0.8622, 0.5474], ["Ti", 0.4392, 0.5083, 0.7034], ["Ti", 0.0863, 0.668, 0.9312], ["O", 0.1434, 0.6344, 0.5786], ["O", 0.1269, 0.9172, 0.5155], ["Ti", 0.7961, 0.1669, 0.7649], ["O", 0.6811, 0.9379, 0.5414], ["O", 0.1016, 0.8118, 0.6474], ["O", 0.8315, 0.8294, 0.6834], ["O", 0.7814, 0.2127, 0.9028], ["O", 0.5826, 0.4737, 0.7375], ["Ti", 0.9255, 0.1192, 0.6018], ["O", 0.473, 0.9627, 0.5184], ["Ti", 0.6547, 0.1449, 0.9186], ["O", 0.4898, 0.7682, 0.9489], ["O", 0.2997, 0.4698, 0.7226], ["O", 0.4607, 0.542, 0.6482], ["O", 0.2466, 0.8377, 0.8107], ["Ti", 0.66, 0.3617, 0.6991], ["O", 0.9974, 0.4504, 0.6176], ["O", 0.5677, 0.9308, 0.805], ["O", 0.3836, 0.9091, 0.8778], ["O", 0.7482, 0.7324, 0.521], ["Ti", 0.717, 0.0933, 0.5516], ["O", 0.862, 0.412, 0.8765], ["O", 0.6081, 0.1605, 0.9792], ["Ti", 0.8886, 0.7555, 0.8578], ["O", 0.0693, 0.6973, 0.9837], ["Ti", 0.0719, 0.2762, 0.7772], ["O", 0.8973, 0.8818, 0.4917], ["Ti", 0.9139, 0.5075, 0.66], ["Ti", 0.2793, 0.5489, 0.8894], ["Ti", 0.5358, 0.9087, 0.5711], ["O", 0.3606, 0.0495, 0.8154], ["Ti", 0.0502, 0.1271, 0.9128], ["O", 0.7747, 0.153, 0.6075], ["Ti", 0.8524, 0.902, 0.9359], ["O", 0.2377, 0.8239, 0.5735], ["O", 0.151, 0.6888, 0.5005], ["O", 0.6206, 0.046, 0.8762], ["O", 0.4319, 0.6596, 0.7221], ["Ti", 0.1648, 0.7315, 0.8359], ["O", 0.9975, 0.2729, 0.9484], ["O", 0.0218, 0.503, 0.6997], ["O", 0.1029, 0.4211, 0.7728], ["O", 0.6999, 0.2922, 0.7505]]}, "structure_after_r2scan": {"lattice_angstrom": [[11.771, 0.0, 0.0], [0.0, 11.771, 0.0], [0.0, 0.0, 32.048]], "sites_fractional": [["Al", 0.0254, 0.9729, 0.4811], ["In", 0.2668, 0.2627, 0.4433], ["Al", 0.9079, 0.4768, 0.483], ["In", 0.2382, 0.7572, 0.4458], ["Al", 0.4561, 0.9547, 0.4634], ["In", 0.7597, 0.2468, 0.4469], ["Al", 0.435, 0.5073, 0.4747], ["In", 0.784, 0.7784, 0.4555], ["As", 0.1026, 0.375, 0.4118], ["As", 0.399, 0.1118, 0.4139], ["As", 0.0932, 0.8861, 0.4122], ["As", 0.3794, 0.619, 0.4124], ["As", 0.6047, 0.3803, 0.4173], ["As", 0.8926, 0.107, 0.4108], ["As", 0.6084, 0.8699, 0.4178], ["As", 0.8918, 0.6148, 0.4187], ["Al", 0.9959, 0.2435, 0.3669], ["In", 0.2474, 0.0003, 0.3681], ["Al", 0.996, 0.7449, 0.3682], ["In", 0.242, 0.4919, 0.3666], ["Al", 0.509, 0.2525, 0.3683], ["In", 0.7452, 0.0003, 0.3677], ["Al", 0.5002, 0.7455, 0.3683], ["In", 0.7448, 0.4954, 0.37], ["As", 0.1142, 0.125, 0.3214], ["As", 0.3858, 0.375, 0.3214], ["As", 0.1142, 0.625, 0.3214], ["As", 0.3858, 0.875, 0.3214], ["As", 0.6142, 0.125, 0.3214], ["As", 0.8858, 0.375, 0.3214], ["As", 0.6142, 0.625, 0.3214], ["As", 0.8858, 0.875, 0.3214], ["Al", 0.0, 0.0, 0.2755], ["In", 0.25, 0.25, 0.2755], ["Al", 0.0, 0.5, 0.2755], ["In", 0.25, 0.75, 0.2755], ["Al", 0.5, 0.0, 0.2755], ["In", 0.75, 0.25, 0.2755], ["Al", 0.5, 0.5, 0.2755], ["In", 0.75, 0.75, 0.2755], ["As", 0.1142, 0.375, 0.2296], ["As", 0.3858, 0.125, 0.2296], ["As", 0.1142, 0.875, 0.2296], ["As", 0.3858, 0.625, 0.2296], ["As", 0.6142, 0.375, 0.2296], ["As", 0.8858, 0.125, 0.2296], ["As", 0.6142, 0.875, 0.2296], ["As", 0.8858, 0.625, 0.2296], ["Al", 0.0, 0.25, 0.1836], ["In", 0.25, 0.0, 0.1836], ["Al", 0.0, 0.75, 0.1836], ["In", 0.25, 0.5, 0.1836], ["Al", 0.5, 0.25, 0.1836], ["In", 0.75, 0.0, 0.1836], ["Al", 0.5, 0.75, 0.1836], ["In", 0.75, 0.5, 0.1836], ["As", 0.1142, 0.125, 0.1377], ["As", 0.3858, 0.375, 0.1377], ["As", 0.1142, 0.625, 0.1377], ["As", 0.3858, 0.875, 0.1377], ["As", 0.6142, 0.125, 0.1377], ["As", 0.8858, 0.375, 0.1377], ["As", 0.6142, 0.625, 0.1377], ["As", 0.8858, 0.875, 0.1377], ["Al", 0.9956, 0.007, 0.0934], ["In", 0.2508, 0.2497, 0.091], ["Al", 0.0041, 0.4978, 0.0914], ["In", 0.2526, 0.7479, 0.091], ["Al", 0.4945, 0.0021, 0.0925], ["In", 0.7498, 0.255, 0.0918], ["Al", 0.4975, 0.5026, 0.0919], ["In", 0.7464, 0.7549, 0.0935], ["As", 0.1258, 0.3778, 0.0399], ["As", 0.3873, 0.1247, 0.044], ["As", 0.1241, 0.8938, 0.0519], ["As", 0.3902, 0.6237, 0.0409], ["As", 0.6079, 0.3772, 0.0464], ["As", 0.8922, 0.1362, 0.0443], ["As", 0.6075, 0.8796, 0.0466], ["As", 0.8875, 0.6293, 0.0507], ["Al", 0.04, 0.2254, 0.9975], ["In", 0.2441, 0.0107, 0.9976], ["Al", 0.9928, 0.7776, 0.014], ["In", 0.2917, 0.4686, 0.9926], ["Al", 0.5035, 0.2482, 0.9982], ["In", 0.7216, 0.0361, 0.0087], ["Al", 0.5262, 0.7372, 0.9987], ["In", 0.7349, 0.5225, 0.0086], ["Ti", 0.7074, 0.9923, 0.8289], ["O", 0.4879, 0.3568, 0.6915], ["O", 0.573, 0.1186, 0.5789], ["Ti", 0.6733, 0.6004, 0.529], ["O", 0.2845, 0.097, 0.5405], ["O", 0.7806, 0.4482, 0.6745], ["O", 0.4095, 0.7678, 0.6434], ["Ti", 0.3154, 0.3587, 0.5306], ["O", 0.2582, 0.1863, 0.6201], ["O", 0.8266, 0.4417, 0.963], ["O", 0.7455, 0.0149, 0.7632], ["Ti", 0.2512, 0.7666, 0.6362], ["O", 0.92, 0.264, 0.7903], ["O", 0.0059, 0.9409, 0.722], ["O", 0.1838, 0.3866, 0.6564], ["Ti", 0.1509, 0.2198, 0.6605], ["O", 0.3688, 0.2222, 0.8564], ["O", 0.1243, 0.1228, 0.9716], ["Ti", 0.6294, 0.111, 0.6359], ["O", 0.3269, 0.8872, 0.4769], ["Ti", 0.3311, 0.0761, 0.8759], ["Ti", 0.4234, 0.2824, 0.9081], ["O", 0.9955, 0.2241, 0.8685], ["Ti", 0.9302, 0.8159, 0.6309], ["Ti", 0.3777, 0.1419, 0.5903], ["O", 0.4076, 0.3342, 0.9682], ["O", 0.9815, 0.774, 0.9077], ["O", 0.4145, 0.6566, 0.8844], ["O", 0.2102, 0.7479, 0.8924], ["O", 0.3453, 0.2018, 0.7344], ["O", 0.7878, 0.515, 0.5107], ["O", 0.6413, 0.6549, 0.9808], ["O", 0.9388, 0.0073, 0.6407], ["Ti", 0.1519, 0.4431, 0.7139], ["O", 0.5837, 0.8625, 0.7037], ["O", 0.2189, 0.6221, 0.6437], ["O", 0.5968, 0.9478, 0.6231], ["O", 0.7775, 0.1379, 0.8225], ["Ti", 0.8798, 0.0043, 0.6929], ["O", 0.454, 0.7493, 0.8039], ["O", 0.5712, 0.2689, 0.9043], ["Ti", 0.6022, 0.3996, 0.7868], ["Ti", 0.5416, 0.6566, 0.6153], ["O", 0.6575, 0.5587, 0.9017], ["O", 0.7189, 0.0223, 0.6768], ["O", 0.0194, 0.5374, 0.9215], ["O", 0.2008, 0.2377, 0.7996], ["Ti", 0.4643, 0.2051, 0.699], ["Ti", 0.1457, 0.4979, 0.6164], ["O", 0.4651, 0.1301, 0.648], ["O", 0.365, 0.4226, 0.888], ["O", 0.9666, 0.0144, 0.916], ["Ti", 0.3618, 0.8162, 0.914], ["O", 0.6447, 0.7102, 0.6502], ["Ti", 0.6434, 0.7056, 0.9217], ["O", 0.3141, 0.5257, 0.5108], ["O", 0.4185, 0.919, 0.7458], ["O", 0.3905, 0.9733, 0.5877], ["Ti", 0.598, 0.9774, 0.7443], ["O", 0.2964, 0.8931, 0.9531], ["O", 0.2125, 0.4376, 0.5706], ["Ti", 0.3505, 0.2084, 0.7934], ["Ti", 0.5219, 0.6679, 0.8411], ["O", 0.1812, 0.0807, 0.886], ["O", 0.7886, 0.8479, 0.6048], ["O", 0.5247, 0.7687, 0.5712], ["Ti", 0.6937, 0.8577, 0.6562], ["O", 0.263, 0.8353, 0.6925], ["Ti", 0.3035, 0.9526, 0.5352], ["Ti", 0.9316, 0.4113, 0.928], ["Ti", 0.1603, 0.5534, 0.5265], ["O", 0.4783, 0.3175, 0.7915], ["O", 0.4058, 0.2806, 0.5651], ["O", 0.9037, 0.3277, 0.4776], ["O", 0.97, 0.8178, 0.5705], ["O", 0.1933, 0.2876, 0.5071], ["O", 0.0369, 0.121, 0.4864], ["O", 0.6043, 0.7669, 0.869], ["O", 0.8198, 0.6284, 0.8429], ["O", 0.041, 0.4746, 0.5077], ["O", 0.3864, 0.1307, 0.925], ["Ti", 0.131, 0.9314, 0.6909], ["O", 0.8707, 0.0331, 0.5565], ["Ti", 0.1118, 0.7846, 0.5483], ["O", 0.398, 0.3594, 0.4794], ["O", 0.2369, 0.565, 0.9389], ["O", 0.977, 0.2334, 0.5579], ["O", 0.7189, 0.3646, 0.8259], ["O", 0.5987, 0.5373, 0.8203], ["O", 0.6468, 0.2368, 0.6704], ["Ti", 0.8538, 0.2605, 0.8515], ["O", 0.1125, 0.2815, 0.7185], ["O", 0.1722, 0.0719, 0.6825], ["O", 0.2192, 0.5864, 0.8364], ["Ti", 0.7355, 0.5062, 0.8566], ["O", 0.5534, 0.5729, 0.4965], ["O", 0.0221, 0.7479, 0.8266], ["O", 0.7073, 0.1803, 0.5046], ["O", 0.8999, 0.8694, 0.9881], ["O", 0.7773, 0.7745, 0.9186], ["O", 0.0177, 0.2108, 0.6376], ["O", 0.5529, 0.118, 0.7344], ["O", 0.8181, 0.8903, 0.8456], ["O", 0.884, 0.1473, 0.7192], ["O", 0.9111, 0.668, 0.6393], ["Ti", 0.3951, 0.8993, 0.8009], ["O", 0.748, 0.0039, 0.9449], ["O", 0.6294, 0.5665, 0.5822], ["Ti", 0.4279, 0.8042, 0.7012], ["Ti", 0.0291, 0.2601, 0.5066], ["Ti", 0.8248, 0.8735, 0.5456], ["Ti", 0.4437, 0.5169, 0.7028], ["Ti", 0.0931, 0.6708, 0.9299], ["O", 0.1137, 0.6309, 0.5734], ["O", 0.1313, 0.921, 0.518], ["Ti", 0.8009, 0.1799, 0.7636], ["O", 0.6811, 0.9494, 0.5398], ["O", 0.0941, 0.8398, 0.6442], ["O", 0.8383, 0.8443, 0.6816], ["O", 0.7908, 0.21, 0.9018], ["O", 0.5893, 0.484, 0.7356], ["Ti", 0.9207, 0.137, 0.5987], ["O", 0.4717, 0.9727, 0.5173], ["Ti", 0.664, 0.1415, 0.9177], ["O", 0.4989, 0.7802, 0.9464], ["O", 0.2988, 0.4871, 0.7202], ["O", 0.4661, 0.5485, 0.6489], ["O", 0.25, 0.8376, 0.8046], ["Ti", 0.663, 0.3724, 0.6974], ["O", 0.9932, 0.4621, 0.6157], ["O", 0.5736, 0.9438, 0.8015], ["O", 0.386, 0.9177, 0.8727], ["O", 0.7495, 0.7435, 0.521], ["Ti", 0.7135, 0.1048, 0.5494], ["O", 0.8623, 0.4149, 0.8759], ["O", 0.6117, 0.1606, 0.9768], ["Ti", 0.8943, 0.7584, 0.8584], ["O", 0.0878, 0.7049, 0.9823], ["Ti", 0.0746, 0.2917, 0.7741], ["O", 0.8995, 0.8913, 0.4914], ["Ti", 0.9142, 0.5227, 0.6577], ["Ti", 0.2964, 0.5536, 0.8857], ["Ti", 0.5358, 0.9198, 0.569], ["O", 0.3589, 0.0574, 0.8111], ["Ti", 0.0554, 0.1345, 0.9126], ["O", 0.7695, 0.168, 0.6048], ["Ti", 0.866, 0.9039, 0.936], ["O", 0.2419, 0.82, 0.5774], ["O", 0.1476, 0.6963, 0.5001], ["O", 0.6321, 0.0447, 0.8746], ["O", 0.4415, 0.6698, 0.7221], ["Ti", 0.1733, 0.734, 0.8348], ["O", 0.0027, 0.2783, 0.9479], ["O", 0.0296, 0.5268, 0.695], ["O", 0.0998, 0.4371, 0.7702], ["O", 0.7036, 0.3031, 0.7485]]}, "definitions": "The barrier for holes is the channel's valence edge less the insulator's, and that for electrons is the insulator's conduction edge less the channel's. By our own rule, the glass's valence edge passes over one filled level for every 20 anions, which in oxides usually puts it 0.2 to 0.7 eV under the highest, and with nitrogen can put it further. Its conduction edge passes over up to as many empty levels that are spread over fewer than ten atoms.", "run_times": ["r²SCAN and HSE06 on the channel's crystal in our DFT code (8 atoms): 322 s on 16 vCPUs (Intel Xeon).", "melt, quench and vibrations of the glass with PET-MAD, 6 runs (105 atoms): 1,273 to 3,228 s each on 4 vCPUs (AMD EPYC, Intel Xeon).", "r²SCAN relaxation of the glass in our DFT code, 6 runs (105 atoms): 143 to 1,404 s each on 16 vCPUs (AMD EPYC, Intel Xeon).", "levels of the glass in our DFT code, once with HSE06 and twice with dielectric-dependent PBE0, 6 runs (105 atoms): 282 to 732 s each on 16 vCPUs (AMD EPYC).", "melt and quench of the insulator on the channel with PET-MAD, 10 runs (244 atoms): 1,185 to 1,393 s each on 16 vCPUs (AMD EPYC).", "r²SCAN relaxation of the stack in our DFT code, 10 runs (244 atoms): 188 to 841 s each on 16 vCPUs (AMD EPYC, Intel Xeon)."]}